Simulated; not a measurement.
{"formula": "LaRhIn4", "space_group": "Pmma", "property": "relaxed structure and formation energy", "method": {"name": "r²SCAN", "program": "dft", "known_error": "On alloys and other crystals with few anions or none in our tests, it missed measured formation enthalpies by 0.05 eV per atom and volumes by 1.5% on average. Its competing phases and elements may have used any of our builds. Put on one zero, their energies agreed within 0.13 meV per atom in nine of ten, but about one magnetic run in fifty ended in another state."}, "notes": ["A learned potential took the relaxation's first steps, and DFT finished it. No distortion of lower symmetry was looked for, except any that an order of spins or orbitals brings, so the crystal may be unstable against one.", "The hull is built from a list of measured and predicted phases of these elements, in the same method. Most of those were relaxed by a learned potential and then loosely by DFT, which in a few left the potential's cell as it was.", "In our tests the cohesive energies of 22 transition metals missed by 0.4 eV per atom on average, and a compound carries its elements' errors in proportion.", "The states at the Fermi level are averaged over about 0.1 eV.", "A label such as In1 counts that element's sites, in the structure's order.", "The formation energy is relative to double hcp La, fcc Rh and tetragonal In."], "values": {"formation_energy_eV_per_atom": -0.599, "energy_above_hull_meV_per_atom": 28, "cohesive_energy_eV_per_atom": 3.76, "band_gap_eV": 0.0, "states_at_fermi_level_per_eV_per_atom": 0.3, "unenhanced_sommerfeld_coefficient_mJ_per_K2_per_mol_of_atoms": 0.71, "density_g_per_cm3": 8.26, "volume_Å3_per_atom": 23.49, "magnetic_order": "none", "dimensions_of_bonding": 3, "is_polar": false, "nearest_neighbours_Å": {"Rh–In": 2.6, "La–Rh": 3.07}, "neighbours": {"La": "1 Rh at 3.07 Å and 12 In (2 at 3.33, 8 at 3.52 and 2 at 3.59 Å)", "Rh": "8 In (2 at 2.60, 4 at 2.84 and 2 at 2.95 Å) and 1 La at 3.07 Å", "In1": "2 Rh at 2.60 Å (180° apart), 8 In (4 at 3.10 and 4 at 3.28 Å) and 2 La at 3.59 Å [cuboctahedron]", "In2": "2 Rh at 2.95 Å, 8 In (4 at 3.10, 2 at 3.18 and 2 at 3.29 Å) and 2 La at 3.33 Å [distorted cuboctahedron]", "In3": "2 Rh at 2.84 Å, 6 In at 3.01 to 3.29 Å and 4 La at 3.52 Å"}, "lowest_mixture_of_other_formulas": [{"formula": "LaRhIn5", "space_group": "P4/mmm", "share_of_atoms": 0.778, "formation_energy_eV_per_atom": -0.582, "structure_is_from": "the Materials Project"}, {"formula": "LaRhIn2", "space_group": "Cmcm", "share_of_atoms": 0.222, "formation_energy_eV_per_atom": -0.772, "structure_is_from": "the Materials Project"}], "energy_above_that_mixture_meV_per_atom": 25}, "structure": {"cell": {"a": 8.463, "b": 4.453, "c": 7.48}, "sites": [["La", "2e", 0.25, 0, 0.3874], ["Rh", "2e", 0.25, 0, 0.798], ["In", "2a", 0, 0, 0], ["In", "2f", 0.25, 0.5, 0.0564], ["In", "4j", 0.0655, 0.5, 0.6867]], "relaxed_in": "r²SCAN", "before_relaxation": {"source": "a calculated one from the Alexandria database", "space_group": "Pmma", "cell": {"a": 8.476, "b": 4.484, "c": 7.546}, "sites": [["La", "2e", 0.25, 0, 0.3887], ["Rh", "2e", 0.25, 0, 0.793], ["In", "2a", 0, 0, 0], ["In", "2f", 0.25, 0.5, 0.0576], ["In", "4j", 0.063, 0.5, 0.6864]]}}, "notes_on_the_results": {"notes": ["The crystal lies 28 meV per atom above another structure of this formula, one from Alexandria in space group Cmcm. That structure has a formation energy of −0.627 eV per atom and 23.7 Å³ per atom, and is listed with 12 atoms in its primitive cell. On its own mesh of k-points, that structure's gap is zero in r²SCAN.", "No lower state came from starting with parallel or opposed spins.", "Its electrons could fill whole bands, but these overlap the next by at least 0.78 eV."]}, "run_times": {"relaxation_and_ground_state": ["The learned potential PET-MAD, first guess at the structure, which DFT may not use (12 atoms): 12 s on 4 vCPUs (AMD EPYC).", "r²SCAN single point, 6 runs (12 atoms): from 18 s (45 k-points, spin-polarised) to 50 s (128 k-points, spin-polarised, light settings) on 4 vCPUs (Intel Xeon), summing to 3.6 min.", "r²SCAN single point, 5 runs: from 9 s to 27 s (both of those: 24 atoms, 64 k-points, spin-polarised, light settings) on 16 vCPUs, summing to 97 s.", "r²SCAN relaxation (12 atoms, 144 k-points, 5 steps): 15 s on 16 vCPUs (Intel Xeon).", "r²SCAN single point with band energies (12 atoms, 168 k-points, bands at 170 k-points): 19 s on 16 vCPUs (Intel Xeon).", "Together these used 50 vCPU-minutes."]}}